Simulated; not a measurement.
{"material": "bilayer Pb₅S₂I₆", "family": "bilayers of layered halides, oxides and other crystals", "design": {"layer": "Pb5S2I6"}, "joint": "bilayer Pb₅S₂I₆", "method": "Two layers in vacuum, at 0 K, with their atoms and lattice relaxed in r²SCAN+rVV10 (PAW, 500 eV, and 700 eV for the lattice). They are also pressed up to 1.2 Å closer and relaxed again, and the lower minimum is kept. Stiffnesses are those between the layers' centres of mass, with each plane of atoms free to move as a whole, and that for shear is the mean of two directions. The parted layers keep the joint's lattice. Where a crystal has two unlike gaps that alternate, only one is calculated. Band gaps are found on a k-mesh, where any spin–orbit shift is r²SCAN's, and any shift to HSE06 is interpolated from a mesh that may be coarser. Energies and forces have no spin–orbit coupling or dipole correction. No other stacking, magnetic order or charge-density wave is sought.", "check_against_measurements": {"summary": "The gap was compared with those of 43 bulk crystals (Crystallography Open Database), 36 of them with halogens outermost. On the 40 that gave a value it was 0.02 Å too wide on average, and 0.11 Å off in a change between two of them, against 1.0 Å for predicting none. Only three had gaps under 2 Å, which came out about 0.16 Å too narrow, and without them the error is 0.09 Å against 0.46. All but one had at most 8 atoms in a layer's cell, as only half of the list does. The comparison leaves out hydroxides, which are unchecked, and five layers with pnictogens outermost that had been compared earlier, one of which was 1.1 Å wider than its bulk crystal. The stiffnesses were compared with 13 crystals' each, nearly all from a bulk crystal's elastic constants or vibrations, which needn't be a bilayer's. A change in the shear stiffness was off by a factor of 2.3, against 2.7 for predicting none, and one in the normal stiffness by a factor of 2.6, which is no better than predicting none. Without that same pnictogen the factors are 1.5 and 1.9. The work of separation is unchecked.", "properties": {"gap between the layers": {"bar": "met", "least_change_taken_as_resolved": "0.35 Å"}}, "failed": {"normal stiffness": "an error in a change of 0.96 in the logarithm, against a bar of 0.25 and 0.88 for predicting no change"}}, "start": "The layers began as they lie in a library's structure of the crystal, in space group 12, which a learned potential had relaxed. Their gap began at 0.29 Å. Once relaxed, they were pressed 0.9 Å closer and relaxed again, which led to the same energy, within 0.002 J/m².", "spins": "The calculation has no spin polarisation.", "k_mesh": [12, 4], "values": {"normal_stiffness_GPa_per_nm": 55.2, "breathing_mode_per_cm": 24.8, "breathing_mode_share_of_rigid_motion": 0.51, "shear_stiffness_GPa_per_nm": 20.0, "shear_modes_per_cm": [12.0, 16.6], "gap_between_outermost_nuclei_angstrom": 0.323, "nearest_atoms": "I–Pb", "nearest_distance_angstrom": 3.69, "work_of_separation_J_per_m2": 0.214, "rigid_pull_angstrom_and_J_per_m2": [[-0.3595, 0.0576], [-0.1795, 0.0124], [0.0005, 0.0], [0.1805, 0.0093], [0.3605, 0.0322], [0.5405, 0.0629], [0.7205, 0.0974], [0.9005, 0.1329], [1.0805, 0.1676]], "one_layer_as_it_lies_in_the_joint": {"method": "HSE06 plus r²SCAN's spin–orbit shift", "band_gap_eV": 1.58}, "bilayer": {"method": "r²SCAN+rVV10, as HSE06 gave no result, plus r²SCAN's spin–orbit shift", "band_gap_eV": 1.64}}, "structure_before_relaxing": {"lattice_angstrom": [[4.5171, 0.0, 0.0], [-2.2586, 15.7705, 0.0], [0.0, 0.0, 29.16]], "symbols": ["Pb", "I", "I", "S", "Pb", "Pb", "Pb", "I", "I", "I", "S", "I", "Pb", "Pb", "I", "I", "S", "Pb", "Pb", "Pb", "I", "I", "I", "S", "I", "Pb"], "positions_angstrom": [[0.0, 7.15, 13.231], [2.259, 5.836, 11.323], [2.259, 9.39, 14.433], [0.0, 9.004, 11.209], [2.259, 2.541, 11.034], [0.0, 11.405, 12.514], [2.259, 9.448, 9.554], [0.0, 2.755, 8.723], [0.0, 2.328, 13.345], [0.0, 15.017, 10.746], [2.259, 11.849, 10.859], [0.0, 11.462, 7.635], [2.259, 13.703, 8.837], [2.259, 9.692, 20.323], [0.0, 8.377, 18.414], [0.0, 11.932, 21.525], [2.259, 11.545, 18.301], [0.0, 5.082, 18.126], [2.259, 13.946, 19.606], [0.0, 11.989, 16.646], [2.259, 5.296, 15.815], [2.259, 4.869, 20.437], [0.0, 1.787, 17.837], [0.0, 14.391, 17.951], [2.259, 14.004, 14.727], [2.259, 0.473, 15.929]], "layer": [0, 0, 0, 0, 0, 0, 0, 0, 0, 0, 0, 0, 0, 1, 1, 1, 1, 1, 1, 1, 1, 1, 1, 1, 1, 1]}, "structure": {"lattice_angstrom": [[4.4602, 0.0, 0.0], [-2.2301, 15.3663, 0.0], [0.0, 0.0, 29.16]], "symbols": ["Pb", "I", "I", "S", "Pb", "Pb", "Pb", "I", "I", "I", "S", "I", "Pb", "Pb", "I", "I", "S", "Pb", "Pb", "Pb", "I", "I", "I", "S", "I", "Pb"], "positions_angstrom": [[0.0, 6.94, 13.248], [2.23, 5.719, 11.277], [2.23, 9.179, 14.418], [0.0, 8.852, 11.244], [2.23, 2.422, 11.224], [0.0, 11.201, 12.66], [2.23, 9.391, 9.642], [0.0, 2.102, 8.982], [0.0, 2.283, 13.579], [0.0, 14.627, 11.397], [2.23, 11.649, 11.04], [0.0, 11.734, 7.86], [2.23, 13.675, 9.271], [2.23, 9.119, 19.888], [0.0, 8.167, 17.763], [0.0, 11.06, 21.299], [2.23, 11.145, 18.12], [0.0, 5.006, 17.936], [2.23, 13.404, 19.517], [0.0, 11.593, 16.5], [2.23, 5.145, 15.58], [2.23, 5.327, 20.177], [0.0, 1.709, 17.883], [0.0, 13.942, 17.916], [2.23, 13.615, 14.741], [2.23, 0.488, 15.912]], "layer": [0, 0, 0, 0, 0, 0, 0, 0, 0, 0, 0, 0, 0, 1, 1, 1, 1, 1, 1, 1, 1, 1, 1, 1, 1, 1]}, "run_times": ["r²SCAN+rVV10 relaxation of the lattice in the DFT code, 2 runs (26 atoms): 1,116 to 1,239 s each on 16 vCPUs (AMD EPYC).", "r²SCAN+rVV10 relaxation, 3 runs (13 to 26 atoms): 157 to 755 s each on 16 vCPUs (AMD EPYC, Intel Xeon).", "r²SCAN+rVV10 single points, 22 runs (26 atoms): 108 to 1,294 s each on 16 vCPUs (AMD EPYC, Intel Xeon).", "r²SCAN+rVV10 band edges, 4 runs (13 to 26 atoms): 28 to 130 s each on 16 vCPUs (AMD EPYC, Intel Xeon).", "r²SCAN spin–orbit band edges, 2 runs (13 to 26 atoms): 336 to 855 s each on 60 vCPUs (AMD EPYC, Intel Xeon).", "HSE06 band edges (13 atoms): 902 s on 16 vCPUs (AMD EPYC).", "a step, with no result as it passed its time limit: 28,804 s on 16 vCPUs (AMD EPYC)."]}